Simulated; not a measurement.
{"formula": "Si5H8Cl4", "space_group": "I-4", "property": "phonon spectrum", "method": {"name": "harmonic phonons by finite displacements in r²SCAN+rVV10", "program": "The DFT code for the forces and phonopy 4.13 for the dynamical matrices, with our own scripts for the force constants, their interpolation and the sums", "known_error": "In our tests of r²SCAN on insulators without moments, the highest optical frequency at Γ, without any longitudinal shift, was typically 1.3% from the measured one (91 crystals) and the entropy at 298 K 1.2% (62), with nine in ten within about 6 and 4%, but one soft polar mode was 30% too low. Those tests had phonopy's usual interpolation, and not this one, which hasn't been tested against measurement. It's least sure for the softest sound waves, which it can make too stiff or too soft, and so for the displacements, above all in layers, chains or molecules."}, "notes": ["The force constants are from frozen waves at 4 distinct wavevectors, on a superlattice that is at least 13 Å across.", "The LO–TO splitting is from Born charges and ε∞ found by perturbation theory with r²SCAN.", "The sums over the modes are given whether or not the crystal survives to each temperature, and leave out anharmonicity and thermal expansion.", "The low modes, which move whole molecules or free atoms against one another, weren't tested against measurement.", "An instability between the calculated wavevectors could be missed, as could a weak one to a uniform strain.", "The Debye temperature is that of a Debye spectrum with the same mean frequency, and can lie far from the usual one, which rests on the sound waves.", "Wavevectors q are in the reciprocal axes of the conventional cell. After ≡ comes the shortest equivalent one.", "The remaining notes are on the crystal's structure and ground state.", "In a crystal of molecules, the gap in r²SCAN+rVV10 was typically 35 to 45% narrower than by G₀W₀ in our tests."], "structure": {"cell": {"a": 9.075, "c": 6.914}, "sites": [["Si", "2a", 0, 0, 0], ["Si", "8g", 0.0681, 0.1945, 0.2051], ["H", "8g", 0.0094, 0.174, 0.4029], ["H", "8g", 0.0267, 0.3412, 0.1286], ["Cl", "8g", 0.193, 0.7033, 0.7636]], "relaxed_in": "r²SCAN+rVV10", "starting_structure": "a measured one from the Crystallography Open Database"}, "values": {"has_imaginary_modes": false, "highest_frequency_cm-1": 2258, "optical_frequencies_at_gamma_cm-1": [62, 78, 82, 82, 92, 106, 106, 112, 116, 133, 133, 140, 163, 167, 188, 188, 321, 431, 431, 432, 491, 491, 495, 502, 519, 519, 539, 544, 710, 710, 712, 727, 786, 786, 792, 817, 908, 912, 912, 935, 2224, 2230, 2230, 2234, 2247, 2250, 2250, 2257], "frequencies_at_zone_boundary_cm-1": {"q = (0, 0, 1) ≡ (1, 0, 0)": [41, 51, 51, 67, 82, 82, 89, 89, 91, 106, 112, 128, 128, 131, 133, 160, 168, 187, 187, 308, 436, 436, 460, 483, 483, 484, 514, 523, 527, 527, 549, 713, 713, 713, 723, 787, 795, 795, 828, 913, 913, 920, 923, 2228, 2229, 2229, 2233, 2250, 2250, 2251, 2256], "q = (1/2, 1/2, 0)": [43, 46, 57, 64, 70, 87, 88, 93, 97, 108, 110, 116, 128, 136, 137, 157, 169, 178, 197, 315, 429, 437, 446, 484, 487, 498, 509, 520, 532, 535, 543, 705, 717, 719, 721, 785, 795, 799, 825, 909, 913, 926, 929, 2224, 2230, 2232, 2233, 2249, 2250, 2253, 2256], "q = (1/2, 0, 1/2)": [48, 55, 59, 68, 73, 83, 84, 86, 95, 98, 110, 124, 128, 131, 139, 155, 170, 190, 191, 315, 433, 434, 448, 480, 487, 500, 503, 519, 525, 529, 548, 707, 712, 719, 723, 790, 790, 796, 826, 911, 913, 921, 928, 2225, 2229, 2231, 2233, 2249, 2251, 2252, 2258]}, "dispersion_cm-1": {"(ζ, 0, 0)": {"ζ = 0": [0, 0, 0, 62, 78, 82, 84, 92, 106, 106, 112, 116, 133, 134, 140, 163, 167, 188, 191, 321, 431, 432, 433, 491, 495, 495, 502, 519, 533, 539, 544, 710, 712, 713, 727, 786, 792, 811, 817, 908, 912, 923, 935, 2224, 2230, 2233, 2234, 2247, 2251, 2251, 2257], "ζ = 1/2*": [36, 39, 57, 61, 71, 82, 88, 92, 103, 105, 111, 121, 130, 134, 138, 160, 166, 188, 188, 315, 433, 435, 445, 485, 488, 498, 505, 524, 527, 536, 545, 708, 713, 718, 723, 787, 793, 801, 824, 910, 913, 922, 929, 2225, 2229, 2232, 2233, 2248, 2250, 2252, 2257], "ζ = 1": [41, 51, 51, 67, 82, 82, 89, 89, 91, 106, 112, 128, 128, 131, 133, 160, 168, 187, 187, 308, 436, 436, 460, 483, 483, 484, 514, 523, 527, 527, 549, 713, 713, 713, 723, 787, 795, 795, 828, 913, 913, 920, 923, 2228, 2229, 2229, 2233, 2250, 2250, 2251, 2256]}, "(ζ, ζ, 0)": {"ζ = 0": [0, 0, 0, 62, 78, 82, 84, 92, 106, 106, 112, 116, 133, 134, 140, 163, 167, 188, 191, 321, 431, 432, 433, 491, 495, 495, 502, 519, 533, 539, 544, 710, 712, 713, 727, 786, 792, 811, 817, 908, 912, 923, 935, 2224, 2230, 2233, 2234, 2247, 2251, 2251, 2257], "ζ = 1/4*": [27, 30, 44, 62, 76, 81, 86, 94, 101, 108, 113, 117, 129, 134, 139, 160, 168, 183, 194, 318, 430, 435, 439, 488, 490, 498, 505, 519, 531, 540, 542, 707, 714, 716, 725, 785, 793, 805, 822, 908, 913, 924, 932, 2224, 2230, 2232, 2234, 2248, 2250, 2252, 2257], "ζ = 1/2": [43, 46, 57, 64, 70, 87, 88, 93, 97, 108, 110, 116, 128, 136, 137, 157, 169, 178, 197, 315, 429, 437, 446, 484, 487, 498, 509, 520, 532, 535, 543, 705, 717, 719, 721, 785, 795, 799, 825, 909, 913, 926, 929, 2224, 2230, 2232, 2233, 2249, 2250, 2253, 2256]}, "(0, 0, ζ)": {"ζ = 0": [0, 0, 0, 62, 78, 82, 82, 92, 106, 106, 112, 119, 133, 133, 141, 163, 173, 188, 188, 321, 431, 431, 433, 491, 491, 495, 503, 519, 519, 543, 544, 710, 710, 712, 728, 786, 786, 814, 817, 912, 912, 913, 935, 2224, 2230, 2230, 2234, 2251, 2251, 2253, 2257], "ζ = 1/2*": [49, 49, 60, 69, 75, 75, 76, 94, 99, 99, 107, 128, 129, 129, 139, 156, 172, 190, 190, 314, 433, 433, 448, 487, 487, 487, 510, 523, 524, 524, 550, 712, 712, 712, 726, 791, 791, 794, 826, 913, 913, 916, 929, 2225, 2229, 2229, 2234, 2251, 2251, 2251, 2258], "ζ = 1": [41, 51, 51, 67, 82, 82, 89, 89, 91, 106, 112, 128, 128, 131, 133, 160, 168, 187, 187, 308, 436, 436, 460, 483, 483, 484, 514, 523, 527, 527, 549, 713, 713, 713, 723, 787, 795, 795, 828, 913, 913, 920, 923, 2228, 2229, 2229, 2233, 2250, 2250, 2251, 2256]}}, "density_of_states": {"bin_width_cm-1": 200, "percent_of_modes": [37, 2, 22, 13, 10, 0, 0, 0, 0, 0, 0, 16]}, "mean_frequency_cm-1": 696, "mean_frequency_by_element_cm-1": {"Si": 327, "H": 1192, "Cl": 164}, "debye_temperature_of_the_mean_frequency_K": 1334, "widest_gap_cm-1": 1289, "branch_groups": [{"branches": 15, "range_cm-1": [0, 142], "kinetic_energy_percent": {"Cl": 60, "Si": 35}}, {"branches": 4, "range_cm-1": [152, 197], "kinetic_energy_percent": {"Si": 63, "Cl": 28}}, {"branches": 1, "range_cm-1": [308, 321], "kinetic_energy_percent": {"Si": 86}}, {"branches": 3, "range_cm-1": [429, 460], "kinetic_energy_percent": {"Si": 62, "H": 30}}, {"branches": 8, "range_cm-1": [480, 551], "kinetic_energy_percent": {"Si": 47, "H": 34, "Cl": 20}}, {"branches": 4, "range_cm-1": [705, 728], "kinetic_energy_percent": {"H": 97}}, {"branches": 4, "range_cm-1": [785, 828], "kinetic_energy_percent": {"H": 93}}, {"branches": 4, "range_cm-1": [908, 935], "kinetic_energy_percent": {"H": 96}}, {"branches": 4, "range_cm-1": [2224, 2234], "kinetic_energy_percent": {"H": 98}}, {"branches": 4, "range_cm-1": [2247, 2258], "kinetic_energy_percent": {"H": 96}}], "zero_point_energy_meV_per_atom": 129.3, "vibrational_free_energy_meV_per_atom": {"50 K": 129, "100 K": 126, "200 K": 115, "298 K": 99, "600 K": 19, "1000 K": -133}, "vibrational_entropy_J_per_K_mol_atoms": {"50 K": 2.7, "100 K": 7.0, "200 K": 13.7, "298 K": 19.0, "600 K": 31.0, "1000 K": 41.6}, "isochoric_heat_capacity_J_per_K_mol_atoms": {"50 K": 4.6, "100 K": 7.8, "200 K": 11.8, "298 K": 14.8, "600 K": 19.3, "1000 K": 21.9}, "isochoric_specific_heat_at_298_K_J_per_g_K": 0.866, "mean_on_site_force_constant_N_per_m": {"Si": 352, "H": 117, "Cl": 106}, "rms_displacement_along_one_axis_at_298_K_Å": {"Si": 0.149, "H": 0.236, "Cl": 0.174}, "rms_displacement_along_one_axis_at_0_K_Å": {"Si": 0.063, "H": 0.157, "Cl": 0.07}, "rms_displacement_by_axis_at_298_K_Å": {"Si": {"c": 0.148, "perpendicular to c": 0.149}, "H": {"c": 0.23, "perpendicular to c": 0.238}, "Cl": {"c": 0.18, "perpendicular to c": 0.171}}}, "ground_state": {"method": "r²SCAN+rVV10", "program": "dft", "energy_above_hull_meV_per_atom": 32, "magnetic_order": "none"}, "notes_on_the_results": {"notes": ["For the interpolation, each force constant, apart from the dipoles' part, which is summed by Ewald's method, is shared among its pair's periodic images, with weights that fall as the seventh power of their distance, and the shares are then adjusted to meet Born and Huang's conditions of rotational invariance and zero stress. That leaves the modes at the superlattice's own wavevectors as they were calculated.", "The optical frequencies at Γ are without the shift of the longitudinal modes, which takes none above the highest.", "The zone's boundary is listed only where a wave doubles the cell. The softest mode there has 72% of its kinetic energy on Cl and 26% on Si, and moves the atoms mostly perpendicular to c.", "The dispersion's lines are in the reciprocal axes of the conventional cell, and run from Γ up to the wave that doubles the primitive cell. A point with * is interpolated, which is least sure for the lowest branches, and can make a real mode imaginary, or an imaginary one real. At ζ = 0 the longitudinal modes have their shift for that direction."]}, "run_times": {"this_property": ["r²SCAN+rVV10 single point, 27 runs (17 atoms, 32 k-points): 14 to 29 s each on 4 vCPUs (Intel Xeon), summing to 9.8 min.", "r²SCAN+rVV10 single point, 90 runs (34 atoms, 16 k-points): 5 to 19 s each on 16 vCPUs, summing to 17 min.", "r²SCAN DFPT permittivity and Born charges with their ground state (17 atoms, 32 k-points, further k-points of its own for the field's response): 19 s on 16 vCPUs (Intel Xeon).", "phonopy, phonon spectrum and thermal properties from given force constants (17 atoms): 20 s on 4 vCPUs (Intel Xeon).", "phonopy, phonon spectrum and thermal properties from given force constants (17 atoms): 63 s on 1 vCPU (Intel Xeon).", "phonopy, phonon density of states from given force constants (17 atoms): 26 s on 1 vCPU (Intel Xeon).", "phonopy, phonon dispersion from given force constants (17 atoms): 1 s on 1 vCPU (Intel Xeon).", "Together these used 5.4 vCPU-hours."]}}